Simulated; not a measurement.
{"formula": "CrRhSe4", "space_group": "C2/m", "property": "magnetocrystalline anisotropy and orbital moments", "method": {"name": "r²SCAN with spin–orbit coupling, in the projected form, by second variation, summed by tetrahedra", "program": "dft", "known_error": "On 20 ferromagnetic metals in our tests, given their measured structures and orders, it had the measured easy direction for 16 and the anisotropy constant within a factor of two for 10, but another order can reverse its sign. r²SCAN has no unique form for spins that can tilt. On 60 random magnets with small cells, in the DFT code but with smearing, older PAW data and coarser k-meshes, the spin–orbit part in its multicollinear form, which we trust less, differed from the projected form's by a median of 21%, and had the other sign for 6. In the projected form, second variation came within 10% of self-consistent runs for 56 of the 58 of those that had both."}, "notes": ["These values belong to the calculated collinear order, which may well not be the real one, and another order would have others.", "The anisotropy is for 0 K, and includes the dipolar energy. We haven't tested the orbital moments against measurements.", "An element's sites are numbered as they come in the structure.", "The remaining notes are on the crystal's structure and ground state.", "Without a U, r²SCAN+rVV10 can turn an insulating sulfide or selenide with moments into a metal, as r²SCAN did GaV₄S₈ in our tests, though most such metals had no gap in HSE06 either.", "r²SCAN+rVV10 can give a metal moments that are too large, or that the real one lacks, and can choose the wrong order."], "structure": {"cell": {"a": 12.348, "b": 3.616, "c": 6.087, "beta": 118.94}, "sites": [["Cr", "2a", 0, 0, 0], ["Rh", "2d", 0, 0.5, 0.5], ["Se", "4i", 0.129, 0, 0.4663], ["Se", "4i", 0.3708, 0, 0.0349]], "relaxed_in": "r²SCAN+rVV10", "starting_structure": "a calculated one from the Alexandria database"}, "values": {"anisotropy_constant_MJ_per_m3": 0.13, "anisotropy_energy_meV_per_magnetic_atom": 0.097, "easy_axis": "[−0.30 0 1]", "hard_axis": "[0.59 0 1]", "direction_is_clear_of_the_k_point_error": false, "orbital_moments_μB": {"spins along [−0.30 0 1]": {"Cr": -0.014, "Rh": 0.001, "Se1": 0.003, "Se2": 0.008}, "spins along b": {"Cr": -0.016, "Rh": 0.002, "Se1": 0.002, "Se2": 0.007}}}, "ground_state": {"method": "r²SCAN+rVV10", "program": "dft", "energy_above_hull_meV_per_atom": 102, "magnetic_order": "antiferromagnetic"}, "notes_on_the_results": {"notes": ["In the calculated order, spins are parallel out to 6.09 Å, and opposed in all of the Cr–Cr pairs at 6.43 Å and in all at 6.49 Å. The real crystal's pattern can be another.", "Spin–orbit coupling is added to the collinear state by second variation. In r²SCAN the spin moments within atomic spheres are Cr ±2.70, Rh ±0.06, Se1 ±0.06, Se2 ±0.12 μB.", "The easiest direction comes out as [−0.30 0 1]. Spins along b cost 0.097 meV per magnetic atom more, and along [0.59 0 1], the hardest, 0.570. The barrier between the first two is K = 0.131 MJ/m³, to within about 0.083 from the k-points and how they are summed. K is too near its error, so which direction is easier isn't settled.", "In meV per magnetic atom, the energy along b less that along [−0.30 0 1] is made of +0.064 from spin–orbit coupling in second variation with smearing, +0.057 from removing the smearing and −0.025 from the dipolar fields between the atoms (without a sample's shape). Half the change in each element's spin–orbit energy is Cr +0.049, Rh −0.133, Se +0.086. That splits what two elements cause together equally between them, and would add up to the first part if second order were exact. Here the shares add up to +0.002, which is far from it, so they are at best a rough guide to which element causes the anisotropy.", "Orbital moments are means over a site's atoms, projected on orthogonalised (Löwdin) atomic orbitals, in second variation, and positive where parallel to the atom's spin.", "The dipolar part is summed over the spin density of the run without spin–orbit coupling. It leaves out each atom's field on itself, taking an atom to be all the points that lie nearest to it. With touching spheres as the atoms, it would be −0.023 meV per magnetic atom, in place of −0.025.", "In its projected form, r²SCAN sees the spin density only along the direction that is being tested, so a tilt of the spins away from that direction has no exchange field.", "The finest k-mesh has 1,296 points. The directions' energies are summed on it by tetrahedra, which have no smearing but converge more slowly with the k-mesh. The density, the spin and orbital moments and the elements' shares have a Gaussian smearing of 0.1 eV. The PAW data and the cutoff, of 528 eV, are the defaults of the DFT code."]}, "run_times": {"this_property": ["r²SCAN single point (12 atoms, 162 k-points, spin-polarised): 32 s on 8 vCPUs (Intel Xeon).", "NumPy and SciPy, dipolar sum over the spin density: 6 s on 8 vCPUs (Intel Xeon).", "r²SCAN single point with force-theorem magnetic anisotropy, continued from the converged state (12 atoms, 162 k-points, 1,296-point k-mesh for the non-self-consistent bands, spin-polarised): 8.3 min on 8 vCPUs (Intel Xeon).", "Together these used 71 vCPU-minutes."]}}